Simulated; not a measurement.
{"reaction": "SnH3(tBu) → SnH4 + Me2C=CH2", "what": "β-Hydride elimination from tBu in (tert-butyl)trihydridotin, in the gas", "ligands": {"tBu": "tert-butyl"}, "about": "Each species is calculated as one uncharged molecule in vacuum, in its lowest form found, whatever its form in a real solid, liquid or vapour. Molecules are chosen to fill series, and some have never been made.", "series": ["β-Hydride elimination from tBu in MH3(tBu), in the gas", "β-Hydride elimination from X in SnH3X, in the gas", "β-Hydride elimination from tBu in Sn(tBu)Z3, in the gas"], "method": {"program": "The DFT code, in Gaussian basis sets, with all electrons and scalar relativity (X2C).", "structures": "Shapes, conformers and spins were searched with the learned potential OrbMol-v2. The lowest few of each spin were then relaxed in PBE0-D3(BJ), which also gave the harmonic vibrations. That used x2c-TZVPPall on C and H, and the energies' basis on other atoms.", "energies": "Single points on those structures, each with a search for lower electronic states, in x2c-TZVPPall (quadruple zeta from K on) with added diffuse functions, and with no counterpoise correction. Open shells are unrestricted, and so is a singlet where that lowers it. Each species has the spin that is lowest in ωB97M-V, which is the main method. ωB97M(2) is a double hybrid.", "CCSD(T)": "On restricted Hartree–Fock orbitals, in x2c-TZVPPall, plus MP2's change on going to x2c-QZVPPall with added diffuse functions. Hf to Hg instead have cc-pwCVTZ-PP and cc-pwCVQZ-PP, with core potentials. The valence is correlated, with any shells just under it, and the rest is frozen. It isn't extrapolated to a complete basis.", "thermal_terms": "An ideal gas at 1 bar, of rigid rotors with PBE0-D3(BJ)'s unscaled harmonic vibrations. The entropy of modes under about 100 cm⁻¹ is damped by Grimme's formula. Only one conformer counts, so entropies and free energies of floppy molecules are rough. All the methods share these terms, and the spin–orbit shift.", "charges_and_bond_orders": "Intrinsic charges and spin populations come from the DFT code's own form of intrinsic atomic orbitals, and bond orders are Wiberg–Mayer indices in similar orbitals.", "spin_orbit_coupling": "Its shift is that of self-consistent two-component PBE0, in a triple-zeta basis with spin–orbit core potentials on heavy atoms. A light degenerate radical has its first-order lowering instead, and a free F, Cl or Br atom has its hydride's shift plus that lowering (an atom's from the DFT code's built-in PBE atom)."}, "check_against_measurements": "This kind of step is unchecked, as the check had no such case. On 16 measured enthalpies of reductive elimination (of H2, CH4, SiH4 or a halogen, mostly from groups 13 and 14), ωB97M-V is off by a mean of 11 kJ/mol (3.7%), and passes the marks that were set beforehand.", "check_of_the_search": "Of 139 random reactions that were searched again, with 2.5 times the effort and other random starts, 0 of 263 species and 2 of 32 saddles came out over 4 kJ/mol lower. The largest fall in a barrier was 41 kJ/mol (13%). The reaction enthalpies moved by a mean of 0.1 kJ/mol (0.04%). That leaves out 1 whose repeat hadn't ended.", "products_less_reactants": {"enthalpy_at_298_K_kJ_per_mol": {"ωB97M-V": 79.8, "PBE0-D3(BJ)": 87.9, "r²SCAN-D4": 79.6, "ωB97M(2)": 83.5, "CCSD(T)": 83.3}, "agreement": "The 5 values agree on its sign. They span 8 kJ/mol, or 10% of ωB97M-V's.", "its_parts_kJ_per_mol": {"ωB97M-V electronic energy": 95.4, "spin–orbit shift": 0.0, "PBE0-D3(BJ) zero-point energy": -17.9, "heating to 298 K": 2.2}, "PBE0-D3(BJ)_entropy_at_298_K_J_per_mol_K": 150, "ωB97M-V_Gibbs_energy_at_1_bar_kJ_per_mol": {"298 K": 35, "500 K": 4, "700 K": -26}, "D3(BJ)_dispersion's_part_of_PBE0's_value_kJ_per_mol": 13.7}, "barrier": {"path": "One step, in the reactant's spin, in which a hydrogen moves from the ligand's β carbon to the centre, through a four-membered ring. No other mechanism was searched, and one may be faster.", "search": "It's the lowest found in 16 tries with the learned potential OrbMol-v2, refined in PBE0-D3(BJ). It was followed downhill to both sides in PBE0-D3(BJ) too.", "check_against_measurements": "This reaction counts as unchecked, as the check had too few cases like it. A check on 9 measured activation energies (of β-hydride elimination from alkyls of B, Al and Ga, and of the decay of SiH4, Si2H6 and GeH4) missed its marks, as only 5 gave a saddle in PBE0. With ωB97M-V added for such saddles, 9 of the same cases give one, and ωB97M-V is off by a mean of 10 kJ/mol (6.3%), and most on Si2H6, whose saddle lies under its products. Its changes between like molecules are 83% off, and too few are clear for a verdict.", "from_the_separate_reactants_to_the_saddle_without_tunnelling": {"enthalpy_at_298_K_kJ_per_mol": {"ωB97M-V": 341.5, "PBE0-D3(BJ)": 328.6, "r²SCAN-D4": 319.1, "ωB97M(2)": 348.8, "CCSD(T)": 345.1}, "agreement": "The 5 values agree on its sign. They span 30 kJ/mol, or 9% of ωB97M-V's.", "its_parts_kJ_per_mol": {"ωB97M-V electronic energy": 360.0, "spin–orbit shift": 0.2, "PBE0-D3(BJ) zero-point energy": -17.7, "heating to 298 K": -1.0}, "PBE0-D3(BJ)_entropy_at_298_K_J_per_mol_K": 3, "ωB97M-V_Gibbs_energy_at_1_bar_kJ_per_mol": {"298 K": 341, "500 K": 340, "700 K": 339}, "D3(BJ)_dispersion's_part_of_PBE0's_value_kJ_per_mol": -0.3}, "saddle_in_PBE0-D3(BJ)": {"imaginary_wavenumber_cm⁻¹": 1130, "breaking": [{"bond": "C–H", "length_Å": 1.727, "order": 0.27}, {"bond": "Sn–C", "length_Å": 2.43, "order": 0.31}], "forming": [{"bond": "Sn–H", "length_Å": 1.955, "order": 0.33}], "moving_hydrogen's_intrinsic_charge_e": -0.24, "centre's_intrinsic_charge_e": 0.82, "atoms_Å": "Sn 0.000 0.000 0.000; H -1.390 0.695 -0.881; H 0.167 1.049 1.348; H 1.174 -0.211 -1.233; C -0.389 -2.301 0.969; C -1.539 -1.856 0.303; C -2.690 -1.256 1.056; C -1.850 -2.304 -1.096; H -0.356 -2.288 2.052; H 1.021 -1.306 1.036; H 0.249 -3.042 0.503; H -3.529 -1.961 1.100; H -2.423 -0.990 2.081; H -3.067 -0.352 0.560; H -2.184 -1.466 -1.721; H -0.990 -2.767 -1.585; H -2.667 -3.035 -1.091"}}, "rates": {"method": "Transition-state theory for this one path, with no tunnelling or recrossing. It's capped where the step or its reverse would outrun the collisions of hard spheres 5 Å across. It's the forward rate alone, in the high-pressure limit, so a small molecule at a reactor's pressure can be far slower, and a surface far faster. The rates aren't checked against measurements, and an error of 10 kJ/mol changes one 8-fold at 300 °C. The methods share their entropies, whose error can be tenfold too, and isn't in the spread.", "200 °C": {"log10_of_the_rate_per_s": {"ωB97M-V": -24.5, "PBE0-D3(BJ)": -23.1, "r²SCAN-D4": -22.0, "ωB97M(2)": -25.3, "CCSD(T)": -24.9}, "spread_across_methods_in_powers_of_ten": 3.3, "in_ωB97M-V": {"set_by": "the saddle", "ΔH_kJ_per_mol": 341, "log10_of_the_prefactor_of_exp(−ΔH/RT)_per_s": 13.1}}, "300 °C": {"log10_of_the_rate_per_s": {"ωB97M-V": -17.8, "PBE0-D3(BJ)": -16.7, "r²SCAN-D4": -15.8, "ωB97M(2)": -18.5, "CCSD(T)": -18.2}, "spread_across_methods_in_powers_of_ten": 2.7, "in_ωB97M-V": {"set_by": "the saddle", "ΔH_kJ_per_mol": 341, "log10_of_the_prefactor_of_exp(−ΔH/RT)_per_s": 13.2}}, "400 °C": {"log10_of_the_rate_per_s": {"ωB97M-V": -13.1, "PBE0-D3(BJ)": -12.1, "r²SCAN-D4": -11.4, "ωB97M(2)": -13.7, "CCSD(T)": -13.4}, "spread_across_methods_in_powers_of_ten": 2.3, "in_ωB97M-V": {"set_by": "the saddle", "ΔH_kJ_per_mol": 341, "log10_of_the_prefactor_of_exp(−ΔH/RT)_per_s": 13.3}}}, "species": [{"species": "SnH3(tBu)", "name": "(tert-butyl)trihydridotin", "formula": "C4H12Sn", "spin": "singlet", "starts_relaxed": {"by the learned potential": 16, "by DFT, until clearly higher": 1}, "in_PBE0-D3(BJ)": {"bonds_to_the_centre": [{"ligand": "H", "count": 3, "distances_Å": {"Sn–H": 1.714}, "bond_order": 0.95, "relaxed_force_constant_N_per_m": 213, "ligand's_intrinsic_charge_e": -0.14}, {"ligand": "tBu", "count": 1, "distances_Å": {"Sn–C": 2.176}, "bond_order": 0.85, "relaxed_force_constant_N_per_m": 189, "ligand's_intrinsic_charge_e": -0.21}], "angles_degrees": {"C–Sn–H": [110], "H–Sn–H": [109]}, "centre's_charge_e": {"intrinsic": 0.65, "Bader": 1.4}, "dipole_moment_D": 0.97, "highest_filled_level_eV": -7.24, "orbital_gap_eV": 6.93, "zero_point_energy_kJ_per_mol": 369.2, "entropy_at_298_K_J_per_mol_K": 368, "strongest_harmonic_infrared_bands_[cm⁻¹,km/mol]": [[676, 250], [720, 91], [1917, 501], [3010, 145], [3082, 70]], "atoms_Å": "Sn 0.000 0.000 0.000; H -1.013 1.061 -0.888; H 0.420 0.745 1.485; H 1.430 -0.286 -0.900; C -0.103 -2.805 1.151; C -1.031 -1.880 0.374; C -2.288 -1.599 1.186; C -1.401 -2.513 -0.960; H 0.183 -2.381 2.117; H 0.811 -3.029 0.597; H -0.608 -3.759 1.349; H -2.822 -2.537 1.384; H -2.058 -1.143 2.152; H -2.977 -0.937 0.656; H -2.067 -1.875 -1.546; H -0.520 -2.729 -1.570; H -1.923 -3.463 -0.791"}}, {"species": "SnH4", "name": "tin tetrahydride", "formula": "H4Sn", "spin": "singlet", "starts_relaxed": {"by the learned potential": 16, "by DFT, until clearly higher": 3}, "in_PBE0-D3(BJ)": {"bonds_to_the_centre": [{"ligand": "H", "count": 4, "distances_Å": {"Sn–H": 1.706}, "bond_order": 0.96, "relaxed_force_constant_N_per_m": 222, "ligand's_intrinsic_charge_e": -0.14}], "angles_degrees": {"H–Sn–H": [109, 110]}, "centre's_charge_e": {"intrinsic": 0.55, "Bader": 1.38}, "dipole_moment_D": 0.0, "highest_filled_level_eV": -9.16, "orbital_gap_eV": 8.84, "zero_point_energy_kJ_per_mol": 68.0, "entropy_at_298_K_J_per_mol_K": 229, "strongest_harmonic_infrared_bands_[cm⁻¹,km/mol]": [[682, 427], [1955, 525]], "atoms_Å": "Sn 0.000 0.000 0.000; H 1.240 -0.938 -0.701; H 0.524 1.616 0.150; H -0.377 -0.620 1.543; H -1.387 -0.060 -0.990"}}, {"species": "Me2C=CH2", "name": "isobutene", "formula": "C4H8", "smiles": "C=C(C)C", "spin": "singlet"}], "run_times": ["search over shapes, conformers and spins, with the learned potential OrbMol-v2, 3 runs (5 to 17 atoms): 14 to 57 s each on 4 vCPUs (AMD EPYC, Intel Xeon).", "PBE0-D3(BJ) relaxations and vibrations, in the DFT code (17 atoms): 145 s on 8 vCPUs (AMD EPYC).", "single points in four functionals, with PBE0's charges and bond orders, in the DFT code, 2 runs (17 atoms): 106 to 112 s each on 8 vCPUs (AMD EPYC).", "PBE0-D3(BJ) relaxations and vibrations, in the DFT code, 2 runs (5 to 12 atoms): 16 to 61 s each on 4 vCPUs (AMD EPYC).", "single points in four functionals, with PBE0's charges and bond orders, in the DFT code, 2 runs (5 to 12 atoms): 25 to 53 s each on 4 vCPUs (AMD EPYC).", "PBE0 single points without and with spin–orbit coupling, in the DFT code, 4 runs (5 to 17 atoms): 4 to 17 s each on 4 vCPUs (AMD EPYC).", "CCSD(T) in a triple-zeta basis, and MP2 in a quadruple-zeta one, in the DFT code, 2 runs (17 atoms): 124 to 141 s each on 16 vCPUs (AMD EPYC).", "CCSD(T) in a triple-zeta basis, and MP2 in a quadruple-zeta one, in the DFT code (5 atoms): 11 s on 4 vCPUs (AMD EPYC).", "CCSD(T) in a triple-zeta basis, and MP2 in a quadruple-zeta one, in the DFT code (12 atoms): 16 s on 8 vCPUs (AMD EPYC).", "search for the saddle point, with the learned potential OrbMol-v2 (17 atoms): 227 s on 4 vCPUs (AMD EPYC).", "PBE0-D3(BJ) saddle search and vibrations, in the DFT code (17 atoms): 279 s on 8 vCPUs (AMD EPYC)."]}